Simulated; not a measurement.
{"formula": "Y3InO6", "space_group": "R-3", "property": "surface energy and band edges", "of": {"face": "(1 4 -5 0)", "termination": "O, with YO at 0.09 Å beneath it as cut"}, "method": {"name": "r²SCAN on a slab, with HSE06 for the band edges that are marked so", "program": "dft", "known_error": "In our tests on ten faces, ionisation energies were on average 0.4 eV off in HSE06 and 0.8 in r²SCAN, and up to 1.1 and 1.7 too low (MgO), and seven faces' affinities 0.3 and 0.4 eV off on average, and up to 0.9 and 1.2; the surface energy is untested."}, "notes": ["The band edges are the crystal's own, and leave out the face's states in the gap.", "The cut breaks 12.4 Y–O (2.25 to 2.34 Å) and 5.0 In–O (2.16 to 2.20 Å) bonds per nm², for the two new faces together.", "The slab is bare and stoichiometric. A learned potential (PET-OMat) chose its cut and starting positions, from which r²SCAN relaxed it, with its middle held. A reconstruction may have been missed.", "The remaining notes are on the crystal's structure and ground state.", "The gap in r²SCAN is typically 20 to 30% too narrow, by our tests."], "caution": "Some of these results are doubtful; see the notes after them.", "values": {"surface_energy_J_per_m2": 1.58, "ionisation_energy_eV": 5.23, "electron_affinity_eV": 1.0, "ionisation_energy_hse06_eV": 5.87, "electron_affinity_hse06_eV": 0.67, "gap_at_face_eV": 2.25, "filled_surface_states_above_valence_top_eV": 0.8, "empty_surface_states_below_conduction_bottom_eV": 1.18, "tensile_surface_stress_averaged_over_directions_N_per_m": 0.5, "outer_atoms_move_out_from_slab_middle_A": {"O": -0.14}}, "structure": {"cell": {"a": 9.52, "c": 11.063}, "sites": [["Y", "18f", 0.0407, 0.2665, 0.2065], ["In", "3a", 0, 0, 0], ["In", "3b", 0, 0, 0.5], ["O", "18f", 0.0267, 0.2136, 0.4028], ["O", "18f", 0.028, 0.1872, 0.8752]], "relaxed_in": "r²SCAN", "starting_structure": "a calculated one from the Alexandria database", "slab": {"atoms": 180, "thickness_A": 16.2, "surface_cell": {"a": 11.06, "b": 15.0, "gamma": 75.8}}}, "ground_state": {"method": "r²SCAN", "program": "dft", "energy_above_hull_meV_per_atom": 9, "magnetic_order": "none"}, "notes_on_the_results": {"notes": ["Relaxing forms new Y–O bonds of 2.20 Å in place of severed ones.", "It moves Y atoms by up to 1.2 Å, so the values are of a face that has rearranged, and may no longer end as it was cut.", "The remaining notes are on the crystal's structure and ground state.", "Learned potentials relaxed some other structures of this formula and put them higher, and DFT didn't calculate them, so one may still be lower."]}, "run_times": {"this_property": ["The learned potential PET-OMat, first guess at the structure, which DFT may not use (20 atoms): 8 s on 4 vCPUs (Intel Xeon).", "The learned potential PET-OMat, screening and relaxations of candidate slabs, 4 runs (at most 128 atoms): from 66 s (1 face) to 6.9 min (14 faces) on 16 vCPUs, summing to 11 min.", "r²SCAN relaxation in a fixed cell, 6 runs (cell with vacuum): from 56 s (80 atoms, 4 k-points, 8 steps) to 4.5 min (120 atoms, 4 k-points, 12 steps) on 16 vCPUs (AMD EPYC), summing to 13 min.", "r²SCAN single point, 16 runs: from 10 s (20 atoms, 56 k-points) to 4.6 min (60 atoms, 81 k-points, cell with vacuum) on 16 vCPUs (AMD EPYC), summing to 22 min.", "r²SCAN single point, 2 runs (20 atoms): 11 s (4×4×4 k-mesh) and 25 s (48 k-points) on 4 vCPUs.", "r²SCAN single point with band energies, 3 runs (cell with vacuum): from 2.0 min (120 atoms, 12 k-points, bands at 14 k-points) to 5.5 min (180 atoms, 4 k-points, bands at 14 k-points) on 16 vCPUs (AMD EPYC), summing to 9.9 min.", "r²SCAN single point with band energies, 2 runs (20 atoms, bands at 1 k-point): 6 s (3×3×3 k-mesh) and 7 s (32 k-points) on 4 vCPUs (AMD EPYC).", "HSE06 single point with band energies (20 atoms, 3×3×3 k-mesh, bands at 2 k-points): 27 s on 16 vCPUs (AMD EPYC).", "HSE06 single point, 3 runs (cell with vacuum): from 80 min (120 atoms, 2 k-points) to 2.4 h (80 atoms, 4 k-points) on 32 vCPUs, summing to 5.1 h.", "Together these used 178 vCPU-hours.", "These runs were for 5 cuts of its faces together."]}}